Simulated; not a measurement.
{"formula": "C2H6O2N4", "space_group": "P2_1/c", "property": "refractive index and optical absorption", "method": {"name": "r²SCAN+rVV10 by independent particles, moved to HSE06's gap, without excitons, local fields, phonons or spin–orbit coupling", "program": "dft", "known_error": "In our tests on three crystals of molecules or rare-gas atoms the refractive index was 6 to 9% too high, partly because their relaxed cells are denser than the measured ones."}, "notes": ["Local fields, which are strong in a molecule or a molecular ion, would lower the index most along its bonds, and can halve the birefringence, though they hardly changed a carbonate's.", "The onsets rest on HSE06's gap, which is too narrow in such crystals, and leave out excitons, which lower a real edge and so take back much of that error, or reverse it. In our two tests, that gap lay 0.3 and 0.4 eV above the measured edge of absorption.", "The remaining notes are on the crystal's structure and ground state.", "In a crystal of molecules, the gap in r²SCAN+rVV10 was typically 35 to 45% narrower than by G₀W₀ in our tests."], "structure": {"cell": {"a": 3.583, "b": 11.352, "c": 5.366, "beta": 91.02}, "sites": [["C", "4e", 0.0466, 0.058, 0.066], ["H", "4e", 0.1729, 0.1859, 0.4763], ["H", "4e", 0.3381, 0.5403, 0.8279], ["H", "4e", 0.4549, 0.6904, 0.1937], ["O", "4e", 0.0692, 0.6535, 0.5129], ["N", "4e", 0.2579, 0.0423, 0.27], ["N", "4e", 0.3923, 0.1362, 0.4172]], "relaxed_in": "r²SCAN+rVV10", "starting_structure": "a measured one from the Crystallography Open Database"}, "values": {"refractive_index_at_long_wavelengths": 1.69, "electronic_permittivity": 2.85, "refractive_index_at_589_nm": 1.71, "refractive_index_at_589_nm_by_polarisation": {"at 37° from a": 1.53, "along b": 1.74, "at 38° from c": 1.85}, "birefringence_at_long_wavelengths": 0.293, "birefringence_at_589_nm": 0.319, "abbe_number": 40, "onset_of_direct_absorption_at_1_per_μm_eV": 4.68, "onset_above_band_gap_eV": 0.14, "onset_of_direct_absorption_at_10_per_μm_eV": 5.47, "direct_absorption_at_589_nm_per_μm": 0, "efficiency_of_an_ideal_solar_cell_0.5_μm_thick_by_direct_absorption_percent": 0.0}, "ground_state": {"method": "r²SCAN+rVV10", "program": "dft", "energy_above_hull_meV_per_atom": 226, "magnetic_order": "none"}, "notes_on_the_results": {"notes": ["Every transition is moved up by 1.26 eV, which makes the least direct gap 4.59 eV, as in HSE06. The band gap in HSE06 is 4.54 eV, and without phonons nothing is absorbed between the two.", "The transition across r²SCAN+rVV10's least direct gap, at Γ, is weak: its Kane energy 2|p|²/m is 0.05 eV, as a mean over polarisations. The first transition at that point whose mean Kane energy is 1 eV or more lies 0.99 eV higher.", "Some polarisation reaches 1 per μm at 4.66 eV, and at 4.76 eV all of them do, a spread of 0.10 eV. The first polarisation lies along b and the last at 44° from c, 90° apart.", "Up to 12 eV, the mean ε₂, smoothed by 0.1 eV, has peaks of 2.3 at 5.8 eV and 2.9 at 9.1 eV.", "The remaining notes are on the crystal's structure and ground state.", "Its volume ends 11% smaller than in the measured structure from which it began. The calculation leaves out thermal and zero-point expansion."]}, "run_times": {"this_property": ["HSE06 single point with band energies (28 atoms, 24 k-points, bands at 6 k-points): 10 s on 16 vCPUs (AMD EPYC).", "r²SCAN+rVV10 single point with independent-particle optics (28 atoms, 80 k-points, 40-point k-mesh for the optics, 106 bands, k·p interpolation between the k-points): 29 s on 16 vCPUs (Intel Xeon).", "r²SCAN+rVV10 single point with independent-particle optics (28 atoms, 80 k-points, 1 k-point for the optics, 38 empty bands): 12 s on 16 vCPUs (Intel Xeon).", "Together these used 14 vCPU-minutes."]}}